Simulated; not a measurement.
{"formula": "Cu2MgSnS4", "space_group": "I-42m", "property": "lattice thermal conductivity", "of": {"temperature_K": 600}, "method": {"name": "the phonons' Boltzmann equation with three-phonon, four-phonon and isotope scattering, and wave-like tunnelling between branches, on forces from r²SCAN", "program": "The DFT code, phono3py 4.13 and FourPhonon 1.3, with our own scripts for the force constants", "known_error": "In our tests near 300 K, some in PBEsol, crystals that were too anharmonic for this method or had imaginary modes came out at 0.3 to 4 times the measured value."}, "notes": ["The crystal is taken as perfectly ordered, and any mixing of its elements on one kind of site, as in a solid solution, would usually lower the conductivity, and greatly if their masses differ widely.", "Wavevectors q are in the reciprocal axes of the conventional cell.", "The values leave out spin–orbit coupling.", "The remaining notes are on the crystal's structure and ground state.", "r²SCAN puts Cu's and Ag's filled d levels too high, so such a compound's gap is typically 0.6 to 1.1 eV too narrow, and can close."], "caution": "Some of these results are doubtful; see the notes after them.", "structure": {"cell": {"a": 5.523, "c": 10.813}, "sites": [["Cu", "4d", 0, 0.5, 0.25], ["Mg", "2a", 0, 0, 0], ["Sn", "2b", 0, 0, 0.5], ["S", "8i", 0.2484, 0.2484, 0.3641]], "relaxed_in": "r²SCAN", "starting_structure": "a calculated one, made by putting other elements into a structure from the Materials Project or the Crystallography Open Database and relaxing it with the learned potential PET-OMat"}, "values": {"conductivity_W_per_m_K": null}, "ground_state": {"method": "r²SCAN", "program": "dft", "energy_above_hull_meV_per_atom": 19, "magnetic_order": "none"}, "notes_on_the_results": {"notes": ["The conductivity isn't settled, since in displacements as large as thermal motion's at 600 K the cubic forces are 30.9% of the harmonic ones, and we trust force constants of the lattice at rest only up to 30%. Its phonons' widths are on average 7.8% of their frequencies. The fitted force constants give no imaginary phonon.", "The solution itself came to 2.50 W/(m K), as a mean over directions. That and the figures below may be far off, and count as no values. In our tests, crystals that were too anharmonic mostly came out at 0.4 to 0.9 times their measured conductivities, but CuI at 4 times. The force constants were fitted to the forces in 140 randomly displaced supercells, with Born charges found by perturbation theory with r²SCAN.", "By direction, the solution came to 2.58 W/(m K) in the plane of a and b, and 2.35 along c.", "The heat capacity is 1.96 MJ/(m³ K). In displacements as large as classical thermal motion's, the cubic forces are 31% of the harmonic ones. The strongest bonds set that figure, which says little of a loosely held atom. Over all the modes, most of which carry little heat, the phonons' widths are on average 7.8% of their frequencies. Four-phonon collisions make 31% of the scattering of those that carry the heat.", "Half of the heat is carried by phonons below 34 cm⁻¹, and nine tenths below 61, in a spectrum that reaches 376 and whose widest gap runs from 186 to 236. Half is carried by free paths of over 49 nm, in modes that hold 0.39% of the heat capacity. Half is carried by phonons that are faster than 2.5 km/s, and half by those that live longer than 18 ps. These medians follow whichever modes still carry the heat, so more scattering can raise them.", "By frequency, 22% of the heat is carried below 20 cm⁻¹, and from there, in steps of 10 cm⁻¹, the shares are 21, 15, 19, 13, 3, 2 and 1%, with 5% above 90. By branch, counted from the lowest at each wavevector, the first 6 carry 39, 34, 19, 1, 1 and 0%, and the other 18 together 5%.", "These are the 8 modes with the largest shares of the heat on this mesh of 1,210 wavevectors, each with its number of equivalent wavevectors, its frequency, speed and lifetime, and their joint share: branch 2 at q = (1/11, 0, 0), ×4, 17 cm⁻¹, 3.0 km/s, 110 ps, 6.1%; branch 1 at q = (1/11, 0, 0), ×4, 16 cm⁻¹, 2.9 km/s, 120 ps, 5.9%; branch 3 at q = (1/11, 0, 0), ×4, 26 cm⁻¹, 4.6 km/s, 30 ps, 4.2%; branch 1 at q = (1/11, 0, 1/5), ×8, 16 cm⁻¹, 2.0 km/s, 86 ps, 3.9%; branch 3 at q = (0, 0, 1/5), ×2, 29 cm⁻¹, 4.7 km/s, 45 ps, 3.6%; branch 3 at q = (1/11, 0, 1/5), ×8, 41 cm⁻¹, 4.7 km/s, 14 ps, 3.5%; branch 2 at q = (1/11, 0, 1/5), ×8, 25 cm⁻¹, 3.0 km/s, 26 ps, 2.7%; branch 2 at q = (1/11, 1/11, 1/5), ×8, 23 cm⁻¹, 2.2 km/s, 44 ps, 2.2%. The modes nearest Γ also stand for the longer waves that the mesh misses, so their shares, and those of the lowest frequencies, depend on the mesh. The four-phonon rates are sampled at random, so the lifetime and share of a mode that is scattered mostly that way can be far off.", "It would be 42% higher without four-phonon scattering, the same with one isotope of each element, and the same by relaxation times, which treat every collision as resisting the flow. Tunnelling between modes gives 9% of it, or 0.23 W/(m K), which is left out of the shares of the heat above. Our own correction for the longest sound waves, which phono3py's mesh samples poorly, gives 16% of the conductivity. In grains of 100 nm, whose walls scatter every phonon, it is 1.56 W/(m K), or 62% as much. Of the heat in those grains, tunnelling aside, half is carried below 42 cm⁻¹ and nine tenths below 77, and the lowest three branches carry 88%. With the bulk crystal's tunnelling, the conductivity within such a grain is 1.64 W/(m K) along a, 1.64 along b and 1.41 along c. Tunnelling isn't calculated again for the mean values without four-phonon scattering, with one isotope of each element and in grains, but is held at 0.23 W/(m K).", "By the fitted force constants, the lowest optical mode at Γ is 76 cm⁻¹, moving the atoms mostly along c, with 92% of its kinetic energy on Cu; and the lowest mode of the waves that double the cell, at q = (1/2, 1/2, 0), is 55 cm⁻¹, moving the atoms mostly perpendicular to c, with 77% of its kinetic energy on Cu and 23% on S.", "At 600 K its phonons are strongly damped. Heat then also shifts their frequencies, which is left out, and can change the value by a third or more.", "A separate calculation of its harmonic spectrum, by frozen waves, found no imaginary mode at its own wavevectors."]}, "run_times": {"this_property": ["Drawing of randomly displaced supercells: 1 s on 4 vCPUs (Intel Xeon).", "r²SCAN single point, 68 runs: from 8 s (24 atoms, 32 k-points) to 27 s (40 atoms, 12 k-points) on 16 vCPUs (AMD EPYC), summing to 15 min.", "r²SCAN single point, 76 runs: from 13 s (24 atoms, 9 k-points) to 38 s (32 atoms, 12 k-points) on 4 vCPUs (AMD EPYC), summing to 32 min.", "r²SCAN DFPT permittivity and Born charges with their ground state (8 atoms, 245 k-points, 980-point k-mesh for the density and further k-points of its own for the field's response): 71 s on 16 vCPUs (AMD EPYC).", "phono3py and FourPhonon, phonon Boltzmann transport with three-phonon scattering and randomly sampled four-phonon processes, after a fit of force constants to given forces (8 atoms, 1,210 three-phonon q-points): 3.1 min on 16 vCPUs (AMD EPYC).", "Together these used 7.3 vCPU-hours."]}}